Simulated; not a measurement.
{"material": "Ca on c-BN(001)", "family": "contacts to nitride semiconductors", "design": {"semiconductor": "c-BN", "face": "(001)", "contact": "Ca"}, "name": "Ca on c-BN(001)", "semiconductor": "c-BN", "semiconductor_face": "(001)", "contact": "Ca", "contact_structure": "fcc", "contact_space_group": "Fm-3m", "spin": "none, so any magnetic order is left out", "terminating_element": null, "segregated_element": null, "method": "Periodic cells of alternating semiconductor and contact, each with two interfaces and its own orientation of the contact, which takes the strain. The learned potential PET-MAD chose each cell's endings and arrangement. Our DFT code then relaxed all but the semiconductor's middle in r²SCAN (PAW, 480 eV). A barrier joins r²SCAN's Fermi level to the bulk's HSE06 band edges through the electrostatic potential in that middle, with spin–orbit coupling in the valence edge. It and the interface energy are means of the cell's two interfaces. The interface energy is against the bulk semiconductor and the strained contact, whose strain energy is the learned potential's, at the chemical potentials given, which are in the middle of any range that is left free, and against the pure element for any added atoms. That with no reservoir has each cell at the potentials that favour it least, of those that the two crystals allow. A relaxation has settled once its forces are under 0.12 eV/Å and the next step promises under 0.03 eV, or once they are under 0.35 eV/Å and two steps have gained under 0.03 eV.", "check_against_measurements": {"summary": "This method failed its comparison with measurements on such contacts. Against published electron barriers of 13 contacts on GaN and AlN, it was 1.16 eV off (root mean square), though studies of n-type and p-type layers differ by more than that among themselves. Within one study, the difference between two contacts was 1.00 eV off, which is worse than the 0.42 eV of predicting none. AlGaN₂, BN, most compounds and interface energies are unchecked. That comparison came before the search was made to favour stoichiometric faces, and a rerun of most of its cases was still worse than predicting none. The calculated gaps of GaN and AlN are 3.15 and 5.61 eV, against a measured 3.43 (Liu et al., MRS Proceedings) and 6.02 (Physical Review B 82, 075208, 2010). So these values are this method's, and aren't known to be a real contact's.", "properties": {}}, "notes": ["every interface is clean and at 0 K; the search lets the outer 3 to 4 Å of each crystal mix, which for a reactive metal can take up most or all of the contact, as that may be only 11 Å thick", "the search is short and can miss the lowest arrangement, and the barriers have no image lowering or band bending", "the k-mesh is shifted to leave out the zone's centre, so states at a band's very edge aren't sampled; a negative barrier means that the Fermi level lies in the band, and its size is rough", "VASP supplied the band edges' small steps from the k-mesh to the true extrema, and the spin–orbit shift", "in choosing the cells, any more or less N than a stoichiometric face has was priced at whichever end of the semiconductor's range of chemical potentials favours it least"], "caution": "Some of these results are doubtful; see the notes after them.", "electron_barrier_eV": 3.79, "hole_barrier_eV": 2.0, "hse06_band_gap_eV": 5.78, "interface_energy_J_per_m2": 1.31, "interface_energy_with_no_reservoir_J_per_m2": 2.61, "values_are": "means over the cells", "cells_without_a_result": 0, "barrier_standard_error_eV": 0.67, "barrier_standard_error_is": "from the difference between a cell's two interfaces", "chemical_potentials_against_the_elements_eV": {"B": -1.32, "N": -1.32, "Ca": 0.0}, "cells": [{"contact_face": "(100)", "contact_strains_percent": [2.6, 2.6], "area_angstrom2": 32.6, "formula": "B42Ca12N46", "electron_barrier_eV": 3.79, "hole_barrier_eV": 2.0, "interface_energy_J_per_m2": 1.31, "rough_electron_barriers_at_the_semiconductors_upper_and_lower_faces_from_the_field_in_its_middle_eV": [4.46, 3.11], "k_mesh": [6, 6, 1], "largest_force_eV_per_angstrom": 0.171, "relaxation_settled": true, "thickest_mixed_layer_angstrom": 2.8, "contact_atoms": 12, "contact_atoms_over_3.6_angstrom_from_the_semiconductors": 2, "structure_from_the_learned_potential": {"lattice_angstrom": [[2.555, 5.11, 0.0], [-5.11, 2.555, 0.0], [-2.464, 0.931, 28.804]], "species": ["N", "Ca", "Ca", "Ca", "N", "Ca", "N", "N", "B", "B", "B", "B", "N", "N", "N", "N", "N", "B", "B", "B", "B", "B", "N", "N", "N", "N", "N", "B", "B", "B", "B", "B", "N", "N", "N", "N", "N", "B", "B", "B", "B", "B", "N", "N", "N", "N", "N", "B", "B", "B", "B", "B", "N", "N", "N", "N", "N", "B", "B", "B", "B", "B", "N", "N", "N", "N", "N", "B", "B", "B", "B", "B", "N", "N", "N", "N", "N", "B", "B", "B", "B", "B", "N", "N", "N", "N", "N", "B", "B", "B", "N", "N", "Ca", "Ca", "Ca", "Ca", "Ca", "Ca", "Ca", "Ca"], "cartesian_positions_angstrom": [[-1.463, 4.157, -11.061], [-2.354, 6.213, -10.408], [-0.409, 2.201, -10.113], [-2.975, 3.421, -9.338], [-4.934, 2.509, -8.626], [0.222, 5.043, -8.229], [1.272, 2.654, -8.183], [-1.338, 2.58, -8.088], [-0.018, 2.549, -7.249], [-5.009, 2.543, -7.244], [-2.878, 5.168, -7.125], [-2.267, 2.578, -6.999], [-2.525, 6.392, -6.364], [-2.584, 3.881, -6.34], [0.006, 1.23, -6.346], [-2.563, 1.37, -6.29], [-0.004, 3.757, -6.291], [-1.248, 6.398, -5.414], [-1.281, 1.262, -5.411], [1.221, 3.832, -5.407], [-1.218, 3.857, -5.4], [-3.858, 3.823, -5.382], [-1.27, 5.123, -4.517], [1.266, 5.105, -4.517], [-3.828, 5.104, -4.506], [-3.838, 2.558, -4.499], [-1.272, 2.555, -4.504], [-0.003, 5.113, -3.6], [-2.547, 2.555, -3.602], [-2.551, 5.109, -3.606], [-0.004, -0.002, -3.604], [0.0, 2.556, -3.6], [0.0, 6.387, -2.71], [-2.555, 3.832, -2.71], [-2.555, 6.387, -2.71], [0.0, 1.278, -2.71], [0.0, 3.832, -2.71], [1.278, 3.832, -1.807], [-1.278, 1.278, -1.807], [-1.278, 3.832, -1.807], [-1.278, 6.387, -1.807], [-3.832, 3.832, -1.807], [1.278, 5.11, -0.903], [-1.278, 2.555, -0.903], [-1.278, 5.11, -0.903], [-3.832, 2.555, -0.903], [-3.832, 5.11, -0.903], [-2.555, 5.11, 0.0], [0.0, 0.0, 0.0], [0.0, 2.555, 0.0], [0.0, 5.11, 0.0], [-2.555, 2.555, 0.0], [-2.555, 6.387, 0.903], [0.0, 1.278, 0.903], [0.0, 3.832, 0.903], [0.0, 6.387, 0.903], [-2.555, 3.832, 0.903], [-1.278, 3.832, 1.807], [-1.278, 6.387, 1.807], [-3.832, 3.832, 1.807], [1.278, 3.832, 1.807], [-1.278, 1.278, 1.807], [-1.278, 5.11, 2.71], [-3.832, 2.555, 2.71], [-3.832, 5.11, 2.71], [1.278, 5.11, 2.71], [-1.278, 2.555, 2.71], [0.001, 2.56, 3.612], [-0.001, 5.112, 3.613], [-2.552, 2.55, 3.615], [-2.554, 5.104, 3.611], [0.001, -0.002, 3.608], [0.008, 1.289, 4.497], [-2.556, 6.372, 4.496], [-2.551, 3.818, 4.514], [-0.001, 3.846, 4.515], [-2.554, 1.274, 4.525], [-3.822, 3.777, 5.395], [1.273, 3.887, 5.393], [-1.264, 6.401, 5.443], [-1.286, 1.265, 5.441], [-1.276, 3.835, 5.456], [1.332, 5.109, 6.279], [-3.882, 2.557, 6.283], [-1.206, 2.579, 6.336], [-1.348, 5.089, 6.34], [-3.831, 5.109, 6.377], [-2.53, 5.427, 7.075], [-0.025, 2.244, 7.077], [-2.554, 7.665, 7.187], [-0.056, 1.303, 8.181], [-2.501, 6.36, 8.18], [-2.797, 2.922, 8.18], [0.242, 4.786, 8.18], [-0.426, 1.819, 10.436], [-2.126, 5.877, 10.438], [0.589, 4.54, 13.167], [-3.135, 3.166, 13.178], [-0.305, 1.954, 16.015], [-2.315, 5.743, 16.2]]}, "structure_relaxed_in_r2scan": {"lattice_angstrom": [[2.555, 5.11, 0.0], [-5.11, 2.555, 0.0], [-2.499, 0.851, 28.474]], "species": ["N", "Ca", "Ca", "Ca", "N", "Ca", "N", "N", "B", "B", "B", "B", "N", "N", "N", "N", "N", "B", "B", "B", "B", "B", "N", "N", "N", "N", "N", "B", "B", "B", "B", "B", "N", "N", "N", "N", "N", "B", "B", "B", "B", "B", "N", "N", "N", "N", "N", "B", "B", "B", "B", "B", "N", "N", "N", "N", "N", "B", "B", "B", "B", "B", "N", "N", "N", "N", "N", "B", "B", "B", "B", "B", "N", "N", "N", "N", "N", "B", "B", "B", "B", "B", "N", "N", "N", "N", "N", "B", "B", "B", "N", "N", "Ca", "Ca", "Ca", "Ca", "Ca", "Ca", "Ca", "Ca"], "cartesian_positions_angstrom": [[-1.435, 4.224, -11.051], [-2.317, 6.273, -10.496], [-0.374, 2.295, -10.121], [-2.965, 3.442, -9.385], [-4.827, 2.468, -8.598], [0.256, 5.059, -8.213], [1.272, 2.67, -8.2], [-1.343, 2.578, -8.095], [-0.023, 2.539, -7.254], [-4.974, 2.532, -7.228], [-2.892, 5.179, -7.134], [-2.277, 2.581, -7.006], [-2.53, 6.388, -6.356], [-2.594, 3.886, -6.356], [0.005, 1.225, -6.354], [-2.557, 1.365, -6.297], [-0.003, 3.753, -6.295], [-1.242, 6.39, -5.419], [-1.283, 1.256, -5.419], [1.217, 3.834, -5.41], [-1.219, 3.856, -5.416], [-3.859, 3.825, -5.388], [-1.268, 5.117, -4.521], [1.271, 5.104, -4.516], [-3.834, 5.103, -4.504], [-3.84, 2.557, -4.506], [-1.276, 2.557, -4.507], [-0.001, 5.112, -3.605], [-2.551, 2.554, -3.605], [-2.55, 5.108, -3.611], [-0.004, -0.001, -3.604], [-0.008, 2.556, -3.601], [0.0, 6.387, -2.71], [-2.555, 3.832, -2.71], [-2.555, 6.387, -2.71], [0.0, 1.278, -2.71], [0.0, 3.832, -2.71], [1.278, 3.832, -1.807], [-1.278, 1.278, -1.807], [-1.278, 3.832, -1.807], [-1.278, 6.387, -1.807], [-3.832, 3.832, -1.807], [1.278, 5.11, -0.903], [-1.278, 2.555, -0.903], [-1.278, 5.11, -0.903], [-3.832, 2.555, -0.903], [-3.832, 5.11, -0.903], [-2.555, 5.11, 0.0], [0.0, 0.0, 0.0], [0.0, 2.555, 0.0], [0.0, 5.11, 0.0], [-2.555, 2.555, 0.0], [-2.555, 6.387, 0.903], [0.0, 1.278, 0.903], [0.0, 3.832, 0.903], [0.0, 6.387, 0.903], [-2.555, 3.832, 0.903], [-1.278, 3.832, 1.807], [-1.278, 6.387, 1.807], [-3.832, 3.832, 1.807], [1.278, 3.832, 1.807], [-1.278, 1.278, 1.807], [-1.278, 5.11, 2.71], [-3.832, 2.555, 2.71], [-3.832, 5.11, 2.71], [1.278, 5.11, 2.71], [-1.278, 2.555, 2.71], [0.0, 2.559, 3.618], [-0.001, 5.112, 3.619], [-2.553, 2.553, 3.619], [-2.555, 5.106, 3.615], [0.0, 0.001, 3.608], [0.006, 1.289, 4.5], [-2.557, 6.375, 4.497], [-2.552, 3.82, 4.517], [-0.001, 3.846, 4.519], [-2.552, 1.277, 4.53], [-3.822, 3.778, 5.395], [1.272, 3.886, 5.394], [-1.265, 6.406, 5.443], [-1.286, 1.259, 5.444], [-1.277, 3.831, 5.455], [1.338, 5.106, 6.283], [-3.884, 2.559, 6.283], [-1.211, 2.58, 6.353], [-1.344, 5.084, 6.352], [-3.831, 5.109, 6.398], [-2.53, 5.429, 7.073], [-0.024, 2.236, 7.073], [-2.55, 7.664, 7.179], [-0.074, 1.31, 8.184], [-2.478, 6.356, 8.181], [-2.772, 2.892, 8.125], [0.224, 4.806, 8.129], [-0.384, 1.794, 10.427], [-2.156, 5.911, 10.422], [0.53, 4.588, 13.069], [-3.085, 3.133, 13.032], [-0.285, 1.939, 15.699], [-2.315, 5.766, 15.932]]}}], "notes_on_the_results": {"notes": ["in cell 1 one or more of the contact's atoms have at least four N neighbours, as in their nitride, which the mixed layer's thickness can miss; the barrier is that of this reacted interface", "in cell 1 the two interfaces together hold much more N than the semiconductor's formula gives, as the search could add and remove atoms; a real contact with less N to draw on could have another barrier", "in its cell the two crystals have mixed, so the interface isn't abrupt: the barrier there is that of the mixed layer found, and not of the contact's own crystal and face, and the interface energy includes the heat of that reaction, as far as this thin cell and short search let it go", "the search could add or remove atoms at the chemical potentials given, as if from a reservoir, and the interface energy includes what that gained; had the two crystals been their only source, with pure elements left over, the same cells would give 2.61 J/m², or less if those elements reacted in turn"]}, "run_times": ["structure search with the learned potential PET-MAD (100 atoms): 1,002 s on 16 vCPUs (AMD EPYC).", "r²SCAN relaxation in our DFT code (100 atoms): 74 s on 16 vCPUs (Intel Xeon).", "r²SCAN single point in our DFT code (100 atoms): 140 s on 16 vCPUs (AMD EPYC)."]}